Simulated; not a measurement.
{"formula": "Rb2Li14Sn3O14", "space_group": "Immm", "property": "relaxed structure and formation energy", "method": {"name": "r²SCAN", "program": "dft", "known_error": "On oxides and halides in our tests, it missed measured formation enthalpies by 0.07 eV per atom and volumes by 1% on average. Its competing phases and elements may have used any of our builds. Put on one zero, their energies agreed within 0.13 meV per atom in nine of ten, but about one magnetic run in fifty ended in another state."}, "notes": ["A learned potential took the relaxation's first steps, and DFT finished it. No distortion of lower symmetry was looked for, except any that an order of spins or orbitals brings, so the crystal may be unstable against one.", "The values with spin–orbit coupling rest on a further run, with no atom moved. All the others leave it out.", "The hull is built from a list of measured and predicted phases of these elements, in the same method. Most of those were relaxed by a learned potential and then loosely by DFT, which in a few left the potential's cell as it was.", "A label such as Li1 counts that element's sites, in the structure's order.", "The formation energy is relative to bcc Rb, bcc Li, grey Sn and O₂ molecules.", "Our list of phases has no other structure of this formula, so none was compared.", "The gap in r²SCAN is typically 20 to 30% too narrow, by our tests."], "structure": {"cell": {"a": 7.187, "b": 7.778, "c": 12.445}, "sites": [["Rb", "4e", 0.2674, 0, 0], ["Li", "4g", 0, 0.3407, 0], ["Li", "8l", 0, 0.3552, 0.2706], ["Li", "16o", 0.2274, 0.3418, 0.1357], ["Sn", "2c", 0.5, 0.5, 0], ["Sn", "4i", 0, 0, 0.2311], ["O", "4f", 0.2125, 0.5, 0], ["O", "8l", 0, 0.1781, 0.3733], ["O", "8l", 0, 0.2107, 0.1324], ["O", "8m", 0.2847, 0, 0.2454]], "relaxed_in": "r²SCAN", "before_relaxation": {"source": "a guess, made by putting other elements into another crystal's structure, and relaxing or resizing it with learned potentials", "space_group": "Immm", "cell": {"a": 7.186, "b": 7.773, "c": 12.467}, "sites": [["Rb", "4e", 0.267, 0, 0], ["Li", "4g", 0, 0.3414, 0], ["Li", "8l", 0, 0.3552, 0.2708], ["Li", "16o", 0.2272, 0.3417, 0.1354], ["Sn", "2c", 0.5, 0.5, 0], ["Sn", "4i", 0, 0, 0.2315], ["O", "4f", 0.2125, 0.5, 0], ["O", "8l", 0, 0.1781, 0.3736], ["O", "8l", 0, 0.2108, 0.1326], ["O", "8m", 0.2849, 0, 0.2459]]}}, "values": {"formation_energy_eV_per_atom": -2.004, "energy_above_hull_meV_per_atom": 0, "cohesive_energy_eV_per_atom": 4.22, "band_gap_eV": 4.11, "gap_is_direct": true, "least_direct_gap_eV": 4.11, "density_g_per_cm3": 4.05, "volume_Å3_per_atom": 10.54, "magnetic_order": "none", "formation_energy_with_spin_orbit_eV_per_atom": -2.002, "band_gap_with_spin_orbit_eV": 4.11, "least_direct_gap_with_spin_orbit_eV": 4.11, "dimensions_of_bonding": 3, "is_polar": false, "nearest_neighbours_Å": {"Li–O": 1.88, "Sn–O": 2.05, "Rb–O": 3.02}, "neighbours": {"Rb": "10 O (4 at 3.02, 2 at 3.06 and 4 at 3.40 Å), 6 Li (4 at 3.16 and 2 at 3.27 Å) and 1 Rb at 3.34 Å [2 more O at 3.91 Å]", "Li1 and Li2": "4 O at 1.88 to 2.05 Å [LiO₄ tetrahedron, angles 100 to 120°]", "Li3": "4 O (2 at 1.93, 1 at 1.97 and 1 at 2.09 Å) [LiO₄, with angles of 93 to 143°]", "Sn1": "6 O (2 at 2.07 and 4 at 2.10 Å) [SnO₆ octahedron, angles 83 to 97°]", "Sn2": "6 O (4 at 2.05 and 2 at 2.25 Å) [SnO₆ octahedron, angles 76 to 106°]", "O1": "6 Li (2 at 1.97 and 4 at 2.09 Å) and 1 Sn at 2.07 Å", "O2": "3 Li (1 at 1.88 and 2 at 1.97 Å), 2 Sn at 2.10 and 2.25 Å and 2 Rb at 3.40 Å", "O3": "4 Li (3 at 1.93 and 1 at 2.05 Å), 1 Sn at 2.05 Å and 2 Rb at 3.02 Å", "O4": "4 Li (2 at 1.92 and 2 at 1.93 Å), 1 Sn at 2.05 Å and 1 Rb at 3.06 Å"}, "shortest_distances_of_other_pairs_Å": {"Li–Li": 2.25, "Li–Sn": 2.81, "Sn–Sn": 3.35, "Rb–Sn": 3.46}, "lowest_mixture_of_other_formulas": [{"formula": "Li8SnO6", "space_group": "R-3", "share_of_atoms": 0.758, "formation_energy_eV_per_atom": -2.032, "structure_is_from": "the Materials Project"}, {"formula": "Rb2SnO3", "space_group": "Cmc2_1", "share_of_atoms": 0.182, "formation_energy_eV_per_atom": -1.756, "structure_is_from": "the Materials Project"}, {"formula": "Li2SnO3", "space_group": "C2/c", "share_of_atoms": 0.061, "formation_energy_eV_per_atom": -2.061}], "energy_above_that_mixture_meV_per_atom": -21}, "notes_on_the_results": {"notes": ["Through its 4 O, Li1 shares edges with 5 Li, and corners with 6 Li (Li–O–Li 114 to 115°) and 4 Sn. Through its 4 O, Li2 shares edges with 3 Li and 1 Sn, and corners with 5 Li (Li–O–Li 91 to 119°) and 3 Sn. Through its 4 O, Li3 shares edges with 3 Li and 2 Sn, and corners with 7 Li (Li–O–Li 91 to 174°) and 1 Sn. Through its 6 O, Sn1 shares edges with 8 Li and 2 Sn, and corners with 8 Li. Through its 6 O, Sn2 shares edges with 6 Li and 1 Sn, and corners with 10 Li. That count leaves out Rb.", "The relaxed crystal is itself among the listed phases, one built by analogy with a form of Rb₂Li₁₄Pb₃O₁₄.", "No moments survive from a start with parallel spins.", "The band gap is direct, at Γ."]}, "run_times": {"relaxation_and_ground_state": ["The learned potential PET-MAD, first guess at the structure, which DFT may not use (33 atoms): 11 s on 4 vCPUs (Intel Xeon).", "r²SCAN single point, 2 runs (33 atoms): 17 s (16 k-points) and 43 s (32 k-points, spin-polarised) on 4 vCPUs (Intel Xeon).", "r²SCAN single point (33 atoms, 135 k-points): 9 s on 16 vCPUs (AMD EPYC).", "r²SCAN relaxation (33 atoms, 32 k-points, 5 steps): 8 s on 16 vCPUs (AMD EPYC).", "r²SCAN single point with band energies (33 atoms, 32 k-points, bands at 45 k-points): 14 s on 16 vCPUs (Intel Xeon).", "r²SCAN single point with band energies, 2 runs (33 atoms, 32 k-points): 9 s (bands at 5 k-points) and 11 s (bands at 11 k-points) on 4 vCPUs (AMD EPYC).", "r²SCAN+SOC single point with band energies (33 atoms, 16 k-points, bands at 12 k-points): 8 s on 16 vCPUs (AMD EPYC).", "Together these used 16 vCPU-minutes."]}}